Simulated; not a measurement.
{"step": "AlHF2* → AlHF* + F*", "face": "Ir(111)", "about": "Part of a network of reactions for the thermal atomic layer deposition of Ir on itself. The slab was cut from the crystal at rev-vdW-DF2's lattice (a = 3.859 Å), and is 11.1 Å thick, with its lowest 67% of atoms held. In rev-vdW-DF2's tests of this slab with Cl, CO and an adatom, a finer k-mesh than the energies' moved an energy of adsorption by up to 0.02 eV (1.0%), a wider cell (where the site was the same) by 0.05 eV (2.3%), and more held layers by 0.06 eV (2.9%), where the percentages are of those energies' mean size.", "method": "Plane-wave PAW DFT in our DFT code. rev-vdW-DF2 made the structures and vibrations, from starts that learned potentials proposed, and r²SCAN+rVV10, optB88-vdW and RPBE are single points on those structures. optB88-vdW is close kin to rev-vdW-DF2, so their agreement shows little, and RPBE has no dispersion, so it binds large fragments too weakly. A star marks what is adsorbed. Each fragment is alone in its cell on a clean face, where a film that grows is crowded and rough. Energies are electronic, with no zero-point energy unless they say so. The slab is Ir96, with its lowest 64 atoms held, in a cell of 1.03 nm² by 27.5 Å, with a dipole correction. Its k-mesh is 2×2 shifted for structures and 3×3 shifted for energies, which are extrapolated from a Gaussian smearing of 0.2 eV. Each energy had a search for lower electronic states. rev-vdW-DF2's also tested for a magnet, and the other methods have spin only where it found one. Wavenumbers are with the slab held still, so by the reduced mass the stretch of a bond to one of its atoms is too low, by up to about half where that atom is much the lighter. Reactants and products are each at their lowest found, and apart, from runs that aren't among those timed here. Free molecules and solids were relaxed in rev-vdW-DF2 too, in cells and meshes of their own, and each method has one cutoff for them and the slab. Atoms count as bonded within 1.22 times the sum of their covalent radii plus 0.1 Å, and hollows of different stacking aren't told apart.", "search": "The learned potential PET-MAD began 18 scans and 40 guesses with the bonds half made, and refined the lowest, which it also tried at 24 other places. Another learned potential climbed from 32 copies of the lowest tops. A second search began from a low pose of AlHF2* that DFT had relaxed, and DFT also tried pulling that apart. DFT tried 3 of the lowest paths, and a lower one may exist. Moves between sites and conformers are taken to be faster than the step. One calculator jumped between all these structures, which is the likely cause of any warning on its trajectory's energy.", "known_errors": ["Against 15 barriers of small molecules on Ru, Rh, Ir and NiAl, derived from measurements (three are those of functionals that match molecular beams, one of them RPBE), the mean absolute error was 0.41 eV (46% of the mean size) in rev-vdW-DF2, 0.50 (55%) in r²SCAN+rVV10, 0.35 (39%) in optB88-vdW and 0.16 (18%) in RPBE. On average rev-vdW-DF2 put the 7 from the gas 0.56 eV (77%) too low, the 5 splittings on the surface 0.29 eV (31%) too low and the 3 recombinations 0.28 eV (22%) too high. In rev-vdW-DF2, 29 differences between them of over 0.2 eV (0.87 on average) were 58% off, and 86% had the right sign. So rev-vdW-DF2 missed our pass mark (0.2 eV and 25%, with differences under 50% off and 85% right in sign). RPBE met it. Trends between faces are barely tested. No measured case had a halogen, a precursor or a large ligand, or was on Mo or a silicide.", "In all 26 whole reactions that were checked against tabulated enthalpies (of metal halides, carbonyls and RuO₄), all four methods put the way from the gaseous precursor to the film too far uphill, by a mean 1.6 to 1.9 eV a molecule (47% to 57% of the mean size). Their spread doesn't show this error, and how it's shared among the steps is unknown.", "A random 162 steps were searched again on PET-MAD alone, about three times as hard and from another seed. In rev-vdW-DF2 its top was over 0.1 eV lower (about 14% of a typical barrier) in 24, and that much higher in 11. Only 10 of the lower ones were converged saddles that lead to the products, and those were at most 0.5 eV lower.", "As a test of the program alone, VASP made r²SCAN+rVV10 single points on the same structures for 1099 steps of smaller fragments without spin. Its barriers differed from our DFT code's by a mean 0.004 eV (0.6% of their mean size), and by at most 0.03."], "outcome": "In DFT a rough band between a minimum of the reactants and one of the products showed no saddle above both, so the top is the highest minimum on it.", "top_above_the_reactants_eV": {"rev-vdW-DF2": 1.08, "r²SCAN+rVV10": 1.11, "optB88-vdW": 1.13, "RPBE": 1.11, "range": "0.05 eV, 5% of their mean size (0.05 eV without RPBE)"}, "top_above_the_free_molecule_eV": {"rev-vdW-DF2": -1.5, "r²SCAN+rVV10": -2.01, "optB88-vdW": -1.4, "RPBE": -0.84, "range": "1.17 eV, 81% of their mean size (0.61 eV without RPBE)", "signs": "agree"}, "reaction_energy_eV": {"rev-vdW-DF2": 1.12, "r²SCAN+rVV10": 1.15, "optB88-vdW": 1.17, "RPBE": 1.11, "range": "0.06 eV, 5% of their mean size (0.05 eV without RPBE)", "signs": "agree"}, "rates": {"about": "By transition-state theory, at kT/h over the highest in free energy of the top and the two sides, with no tunnelling, diffusion or count of equivalent paths. Where two fragments meet, a constant is per site, and is to be multiplied by both coverages. The adsorbate's atoms vibrate harmonically on a rigid slab, with imaginary modes and those under 50 cm⁻¹ raised to that, which understates the entropy of what is loosely bound.", "°C": [200, 300, 400], "forward": {"rev-vdW-DF2_zero_point_change_to_the_top_eV": -0.02, "rev-vdW-DF2_prefactor_over_the_top_at_300_°C_per_s": "1.5e+13", "log10_rate_constant_per_s": {"rev-vdW-DF2": [1.2, 3.3, 4.9], "r²SCAN+rVV10": [0.9, 3.1, 4.6], "optB88-vdW": [0.6, 2.9, 4.5], "RPBE": [1.2, 3.4, 4.9], "range": [0.6, 0.5, 0.4], "range_without_RPBE": [0.6, 0.4, 0.4]}}, "backward": "In every method its free energy only falls, so it's at the theory's ceiling of kT/h, about 1e13 per s.", "from_the_gas": {"about": "Of an ideal gas that is trapped at every collision, and then either leaves or takes this step, on 15 sites a nm².", "collisions_per_site_and_s_at_10_Pa": [9900.0, 9000.0, 8300.0], "log10_chance_per_collision": {"rev-vdW-DF2": [0.0, 0.0, 0.0], "r²SCAN+rVV10": [0.0, 0.0, 0.0], "optB88-vdW": [0.0, 0.0, 0.0], "RPBE": [0.0, 0.0, 0.0], "range": [0.0, 0.0, 0.0], "range_without_RPBE": [0.0, 0.0, 0.0]}}}, "in_rev-vdW-DF2": {"apart": {"AlHF2*": "Al to 3 Ir; H to 1 Ir", "AlHF*": "Al to 3 Ir; H to 1 Ir", "F*": "F to 1 Ir"}, "along_the_path": {"before": {"eV_against_the_top_on_the_structures_mesh": -1.09, "parting_Al1–F3_Å": 1.66, "bonded": "Al to 3 Ir; H to 1 Ir"}, "top": {"eV_against_the_top_on_the_structures_mesh": 0.0, "parting_Al1–F3_Å": 3.05, "bonded": "Al to 3 Ir; F to 1 Ir; H to 1 Ir"}, "after": {"eV_against_the_top_on_the_structures_mesh": 0.0, "parting_Al1–F3_Å": 3.05, "bonded": "Al to 3 Ir; F to 1 Ir; H to 1 Ir"}}, "at_the_top": {"bonds_to_the_slab_Å": {"Al1–Ir(s)": [2.47, 2.5, 2.54], "F3–Ir(s)": [1.98], "H4–Ir(s)": [1.62]}, "own_bonds_Å": {"Al1–F2": 1.65}, "bader_charge_e": 0.61, "bader_charges_e": {"Al1": 2.21, "F2": -0.86, "F3": -0.59, "H4": -0.15}, "work_function_eV": {"clean": 5.75, "with_it": 6.3}, "d_band_centre_of_the_bonded_atoms_when_clean_eV": -2.13, "largest_move_of_a_slab_atom_Å": 0.14, "wavenumbers_cm-1": "74 87 93 124 153 202 262 420 472 610 856 2010", "structure_Å": "Al1 0.00 0.00 1.95; F2 0.11 -0.09 3.60; F3 -2.60 1.60 2.04; H4 0.08 2.06 1.70; Ir(s) -1.32 -0.78 0.02; Ir(s) 1.50 -0.76 0.05; Ir(s) 0.11 1.70 0.12; Ir(s) -2.67 1.64 0.07"}}, "notes": ["Another path has a saddle in rev-vdW-DF2, at +0.38 eV from this top.", "No barrier was sought between the gas and its adsorbed state.", "In rev-vdW-DF2, r²SCAN+rVV10, optB88-vdW the top lies below the reactants or the products, so the barrier is only the rise to the higher of those."], "doubts": ["Some of these results are doubtful; see the notes after them."], "notes_on_the_results": {"doubts": ["AlHF2* is 1.48 eV higher in rev-vdW-DF2 in the lowest pose found with no bond past the usual limit.", "AlHF* is 1.43 eV higher in rev-vdW-DF2 in the lowest pose found with no bond past the usual limit."]}, "run_times": ["a search for a fragment's poses with the learned potential PET-MAD (100 atoms): 545 s on 16 vCPUs (AMD EPYC).", "a search for a step's saddles with the learned potential PET-MAD, 2 runs (100 atoms): 1,264 to 1,442 s each on 16 vCPUs (AMD EPYC).", "rev-vdW-DF2 search for a saddle and its ends in our DFT code, with the learned potential PET-MAD choosing the steps, 4 runs (100 atoms): 524 to 4,339 s each on 16 vCPUs (AMD EPYC, Intel Xeon).", "rev-vdW-DF2 relaxation of a slab in our DFT code (96 atoms): 58 s on 16 vCPUs (AMD EPYC).", "rev-vdW-DF2 single point on a slab in our DFT code, with a search for lower electronic states, 3 runs (96 to 100 atoms): 30 to 537 s each on 16 vCPUs (AMD EPYC).", "r²SCAN+rVV10 single point on a slab in our DFT code, with a search for lower electronic states, 2 runs (96 to 100 atoms): 206 to 300 s each on 16 vCPUs (AMD EPYC).", "optB88-vdW single point on a slab in our DFT code, with a search for lower electronic states, 2 runs (96 to 100 atoms): 52 to 59 s each on 16 vCPUs (AMD EPYC).", "RPBE single point on a slab in our DFT code, with a search for lower electronic states, 2 runs (96 to 100 atoms): 39 to 86 s each on 16 vCPUs (AMD EPYC).", "searches for saddles and their ends with a learned potential, and not DFT (100 atoms): 23 s on one shared H100.", "rev-vdW-DF2 force constants of an adsorbate by finite differences in our DFT code (100 atoms): 403 s on 16 vCPUs (AMD EPYC)."]}